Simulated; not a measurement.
{"formula": "RbMnICl2", "space_group": "P2_1/m", "property": "altermagnetism and spin splitting", "method": {"name": "r²SCAN+U+rVV10 (U = 1.7 eV on Mn)", "program": "our DFT code", "known_error": "Its classing of a given order agreed with a second analysis for all 137 antiferromagnets in our tests, so it is as sure as the calculated order and structure."}, "notes": ["In the calculated order, spins are opposed in half of the Mn–Mn pairs at 3.91 Å and in all at 5.31 Å. The real crystal's pattern can be another.", "The values leave out spin–orbit coupling.", "The remaining notes are on the crystal's structure and ground state.", "In our tests on five chlorides and bromides, the gap in r²SCAN with a U was up to 1.5 eV too narrow.", "With spin–orbit coupling a gap in r²SCAN+U+rVV10 is usually too narrow, so it needn't be nearer the real one than the gap without.", "r²SCAN+U+rVV10 can choose the wrong magnetic order, or give one to a crystal that really has none."], "caution": "The crystal's structure or ground state is in some doubt; see the notes after the results.", "values": {"is_altermagnet": false, "largest_spin_moment_within_a_sphere_μB": 4.32}, "structure": {"cell": {"a": 8.569, "b": 5.311, "c": 7.451, "beta": 93.36}, "sites": [["Rb", "2e", 0.1645, 0.25, 0.2742], ["Mn", "2e", 0.4489, 0.25, 0.813], ["I", "2e", 0.131, 0.25, 0.7684], ["Cl", "2e", 0.5321, 0.25, 0.1337], ["Cl", "2e", 0.6443, 0.25, 0.6094]], "relaxed_in": "r²SCAN+U+rVV10 (U = 1.7 eV on Mn)", "starting_structure": "a calculated one from the Alexandria database"}, "ground_state": {"method": "r²SCAN+U+rVV10", "program": "our DFT code", "energy_above_hull_meV_per_atom": 64, "magnetic_order": "antiferromagnetic"}, "repeats": [{"of": "an analysis of altermagnetism", "report": ["VASP calculated it again in r²SCAN+U+rVV10, from its magnetic order and with no atom moved. The largest moment in an atom's sphere is 4.34 μB, where it was 4.32.", "Spin symmetry: it isn't an altermagnet, since a translation takes one spin's atoms to the other's, which makes the two spins' bands the same at every k-point. None of the orders that the ground state searched is one.", "VASP made no search of its own for magnetic orders."], "run_times": {"this_calculation": ["Our DFT code, r²SCAN+U+rVV10 single point, 2 runs (20 atoms, spin-polarised): 17 s (16 k-points) and 38 s (4×4×4 k-mesh) on 16 vCPUs (Intel Xeon)."]}}], "notes_on_the_results": {"notes": ["It isn't an altermagnet, since a translation takes one spin's atoms to the other's, which makes the two spins' bands the same at every k-point. None of the orders that were searched is one.", "The remaining notes are on the crystal's structure and ground state.", "The crystal's relaxation moved far from the starting structure."]}}